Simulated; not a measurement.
{"formula": "Ta6MnGa2", "space_group": "P-62m", "property": "relaxed structure and formation energy", "method": {"name": "r²SCAN", "program": "dft", "known_error": "On alloys and other crystals with few anions or none in our tests, it missed measured formation enthalpies by 0.05 eV per atom and volumes by 1.5% on average. Its competing phases and elements may have used any of our builds. Put on one zero, their energies agreed within 0.13 meV per atom in nine of ten, but about one magnetic run in fifty ended in another state."}, "notes": ["A learned potential took the relaxation's first steps, and DFT finished it. No distortion of lower symmetry was looked for, except any that an order of spins or orbitals brings, so the crystal may be unstable against one.", "The values with spin–orbit coupling rest on a further run, with no atom moved. All the others leave it out.", "The hull is built from a list of measured and predicted phases of these elements, in the same method. Most of those were relaxed by a learned potential and then loosely by DFT, which in a few left the potential's cell as it was.", "In our tests the cohesive energies of 22 transition metals missed by 0.4 eV per atom on average, and a compound carries its elements' errors in proportion.", "The states at the Fermi level are averaged over about 0.1 eV.", "A label such as Ta1 counts that element's sites, in the structure's order.", "The formation energy is relative to bcc Ta, antiferromagnetic δ-Mn (lower in r²SCAN than its usual form) and α-Ga.", "Our list of phases has no other structure of this formula, so none was compared."], "structure": {"cell": {"a": 7.306, "c": 3.215}, "sites": [["Ta", "3f", 0.4033, 0, 0], ["Ta", "3g", 0.7442, 0, 0.5], ["Mn", "1a", 0, 0, 0], ["Ga", "2d", "1/3", "2/3", 0.5]], "relaxed_in": "r²SCAN", "before_relaxation": {"source": "a calculated one from the Open Quantum Materials Database", "space_group": "P-62m", "cell": {"a": 7.331, "c": 3.24}, "sites": [["Ta", "3f", 0.4028, 0, 0], ["Ta", "3g", 0.7441, 0, 0.5], ["Mn", "1a", 0, 0, 0], ["Ga", "2d", "1/3", "2/3", 0.5]]}}, "values": {"formation_energy_eV_per_atom": -0.176, "energy_above_hull_meV_per_atom": 60, "cohesive_energy_eV_per_atom": 6.47, "band_gap_eV": 0.0, "states_at_fermi_level_per_eV_per_atom": 0.51, "unenhanced_sommerfeld_coefficient_mJ_per_K2_per_mol_of_atoms": 1.21, "density_g_per_cm3": 14.3, "volume_Å3_per_atom": 16.51, "magnetic_order": "none", "formation_energy_with_spin_orbit_eV_per_atom": -0.185, "band_gap_with_spin_orbit_eV": 0.0, "states_at_fermi_level_with_spin_orbit_per_eV_per_atom": 0.54, "dimensions_of_bonding": 3, "is_polar": false, "nearest_neighbours_Å": {"Ta–Mn": 2.47, "Ta–Ga": 2.74}, "neighbours": {"Ta1": "4 Ga at 2.74 Å, 1 Mn at 2.95 Å and 8 Ta (2 at 2.96, 4 at 3.04 and 2 at 3.21 Å)", "Ta2": "2 Mn at 2.47 Å (81° apart), 2 Ga at 2.76 Å and 10 Ta at 2.96 to 3.24 Å", "Mn": "9 Ta (6 at 2.47 and 3 at 2.95 Å)", "Ga": "9 Ta (6 at 2.74 and 3 at 2.76 Å) and 2 Ga at 3.21 Å"}, "shortest_distances_of_other_pairs_Å": {"Mn–Mn": 3.21}, "lowest_mixture_of_other_formulas": [{"formula": "Ta2Ga", "space_group": "I4/mcm", "share_of_atoms": 0.667, "formation_energy_eV_per_atom": -0.308, "structure_is_from": "OQMD"}, {"formula": "TaMn", "space_group": "Pm-3m", "share_of_atoms": 0.222, "formation_energy_eV_per_atom": -0.131, "structure_is_by_analogy": true}, {"formula": "Ta", "space_group": "P-42_1m", "share_of_atoms": 0.111, "formation_energy_eV_per_atom": -0.01, "lies_below_the_elements_reference": true, "structure_is_from": "the Materials Project"}], "energy_above_that_mixture_meV_per_atom": 60}, "notes_on_the_results": {"notes": ["No lower state came from starting with parallel or opposed spins."]}, "run_times": {"relaxation_and_ground_state": ["The learned potential PET-OMat, first guess at the structure, which DFT may not use (9 atoms): 7 s on 4 vCPUs (Intel Xeon).", "r²SCAN single point, 11 runs: from 13 s (9 atoms, 576 k-points, light settings) to 57 s (9 atoms, 324 k-points, spin-polarised, light settings) on 4 vCPUs, summing to 5.7 min.", "r²SCAN single point, 6 runs (spin-polarised, light settings): from 32 s (18 atoms, 216 k-points) to 75 s (36 atoms, 144 k-points) on 16 vCPUs (AMD EPYC), summing to 4.5 min.", "r²SCAN relaxation (9 atoms, 300 k-points, 7 steps): 25 s on 4 vCPUs (AMD EPYC).", "r²SCAN relaxation, 5 runs: from 12 s (9 atoms, 735 k-points, 5 steps) to 61 s (18 atoms, 165 k-points, spin-polarised, 8 steps) on 16 vCPUs, summing to 2.6 min.", "r²SCAN single point (18 atoms, 216 k-points, spin-polarised, light settings): 3.2 min on 16 vCPUs (AMD EPYC).", "r²SCAN single point with band energies (9 atoms, 432 k-points, bands at 144 k-points): 11 s on 16 vCPUs (AMD EPYC).", "r²SCAN single point with density of states (9 atoms, 144 k-points, 1,152-point k-mesh for the density of states): 16 s on 4 vCPUs (AMD EPYC).", "r²SCAN+SOC single point with density of states (9 atoms, 144 k-points, 1,152-point k-mesh for the density of states): 21 s on 16 vCPUs (AMD EPYC).", "Together these used 3.3 vCPU-hours."]}}